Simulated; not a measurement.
{"formula": "Sc5Ru4Hg", "space_group": "P4/mmm", "property": "plasma frequency and Fermi velocity", "method": {"name": "r²SCAN", "program": "The DFT code and BoltzTraP2 26.3.1", "known_error": "In our tests on 28 metals, its plasma frequencies missed the measured ones by 13% in the median and were mostly too high, most of all in the magnets Fe and FeSn, at 1.7 and 2.6 times the measured."}, "notes": ["BoltzTraP2 interpolated the bands from 1965 irreducible k-points. The sums over the Fermi surface are at 300 K, without spin–orbit coupling. The plasma frequency is Drude's, unscreened. All electrons are taken to have one mean free path λ, which isn't calculated. Correlations that make electrons heavier are left out."], "values": {"plasma_frequency_eV": 5.56, "rms_fermi_velocity_1e5_m_per_s": 6.15, "resistivity_times_mean_free_path_1e-16_ohm_m2": 10.3, "lowest_plasma_frequency_eV": 4.93, "highest_plasma_frequency_eV": 5.85, "resistivity_times_mean_free_path_along_best_axis_1e-16_ohm_m2": 9.25, "resistivity_times_mean_free_path_along_worst_axis_1e-16_ohm_m2": 13.4}, "structure": {"cell": {"a": 3.228, "c": 16.613}, "sites": [["Sc", "1a", 0, 0, 0], ["Sc", "2g", 0, 0, 0.1892], ["Sc", "2g", 0, 0, 0.3767], ["Ru", "2h", 0.5, 0.5, 0.0965], ["Ru", "2h", 0.5, 0.5, 0.2897], ["Hg", "1d", 0.5, 0.5, 0.5]], "relaxed_in": "r²SCAN", "starting_structure": "a calculated one from the Open Quantum Materials Database"}, "ground_state": {"method": "r²SCAN", "program": "dft", "energy_above_hull_meV_per_atom": 2, "magnetic_order": "none"}, "notes_on_the_results": {"notes": ["The plasma frequency is 5.85 eV in the ab plane and 4.93 along c, with a root mean square of 5.56. On their own k-mesh, these sums have 0.54 states per eV and atom at the Fermi level.", "The resistivity times λ is 9.25 × 10⁻¹⁶ Ω m² in the ab plane and 13.4 along c, with a harmonic mean of 10.3."]}, "run_times": {"this_property": ["r²SCAN single point with band energies (10 atoms, 288 k-points, bands at 56 k-points): 25 s on 4 vCPUs (Intel Xeon).", "r²SCAN single point with band energies, 9 runs (10 atoms, 288 k-points): from 9 s (bands at 132 k-points) to 36 s (bands at 320 k-points) on 16 vCPUs (Intel Xeon), summing to 3.5 min.", "BoltzTraP2, band interpolation and Boltzmann transport, 5 runs (10 atoms, 9 bands): from 5 s (56 irreducible k-points) to 29 s (1,965 irreducible k-points) on 4 vCPUs (AMD EPYC), summing to 58 s.", "Together these used 62 vCPU-minutes."]}}